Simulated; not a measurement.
{"formula": "SrCrO4", "space_group": "P2_1/c", "property": "a calculation that gave no result", "of": "the paramagnet's gap, local moments and mass enhancement, from its d electrons' repulsion", "method": {"name": "DFT+DMFT, starting from the crystal as relaxed in r²SCAN", "program": "Quantum ESPRESSO 7.5", "settings": {"double_counting": "following", "kelvin": 600, "anion_u": true}, "in_general": "Dynamical mean-field theory solves open d shells' density–density repulsion by quantum Monte Carlo, without magnetic order, spin–orbit coupling or correlations between atoms. It starts from DFT, with a fixed U lowering anions' p levels. U is from linear response (±0.5 eV), and J 70% of the atom's. Gaps are mostly within 1 eV of measurement (Fe₂O₃'s is nearly doubled), γ within about threefold. Some Mott insulators stay metallic. Its bands are r²SCAN's, or PBEsol's if that loop fails, lets a d count run away or loses a high spin. In our tests its gaps on r²SCAN's and PBEsol's bands differed by up to about 0.8 eV, either way. On r²SCAN's its γ was lower in 9 of 10 metals, typically by 15%, and so further below measurement in 8. On r²SCAN's bands over a third of the high-spin oxides of Mn, Fe and Co didn't settle, and so got no values. On PBEsol's, the fluoride MnF₂'s gap is 2 to 4 eV too narrow. Quantum ESPRESSO gives the bands and U. TRIQS gives the orbitals and lattice sums, and w2dynamics the Monte Carlo, which TRIQS repeats. Our own scripts run the loop, fit the self-energy, and derive gaps, masses and γ."}, "notes": ["Its times may leave out other runs that it had begun."], "structure": {"cell": {"a": 6.734, "b": 7.392, "c": 8.595, "beta": 126.57}, "sites": [["Sr", "4e", 0.1709, 0.1578, 0.2731], ["Cr", "4e", 0.3119, 0.6652, 0.1971], ["O", "4e", 0.1199, 0.6618, 0.6197], ["O", "4e", 0.2003, 0.5046, 0.2568], ["O", "4e", 0.33, 0.6019, 0.0238], ["O", "4e", 0.4071, 0.2202, 0.1217]], "relaxed_in": "r²SCAN", "starting_structure": "a measured one from the Crystallography Open Database"}, "notes_on_the_results": {"notes": ["In PBEsol without spin, the d shell of Cr has under 0.25 states in the nearest 1.5 eV of the filled bands or of the empty ones. That is this method's cut-off, so it finds no open shell to correlate."]}, "run_times": {"this_calculation": ["Quantum ESPRESSO, PBEsol ground state with its orbital projections (24 atoms): 38 s on 16 vCPUs (AMD EPYC)."]}}